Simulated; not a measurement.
{"title": "H₂O₂ breaking the Si–Ge back bond of (*Ge)₂(*GeH)SiH, on Si(100)-(2×1), with one H on each dimer atom", "sort": "cleavage of a back bond", "process": "chemical etching, by neutral molecules or atoms in a vacuum, with no ions, light or solvent", "equation": "(*Ge)₂(*GeH)SiH + H₂O₂(g) → (*Ge)(*GeH)SiH(OH) + *Ge(OH)", "notation": "A star marks an atom that is bound to the rest of the solid, a dot a dangling bond, and (g) one molecule or atom in the gas.", "surface": "Si(100)-(2×1), with one H on each dimer atom. Ge took the place of three of the Si atoms that bind the reacting atom to the solid.", "molecules": ["H₂O₂, hydrogen peroxide"], "series": [{"series": "A molecule breaks one of a surface atom's bonds (the proton's relay: none; the surface: Si(100)-(2×1), with one H on each dimer atom; the site: 1; the bond: to *Ge (a back bond); the atom's end groups: H; the atom's bonds to the solid: 3; the atom's replaced neighbours: 3 Ge)", "what_changes": "the etchant", "here": "H₂O₂"}, {"series": "A molecule breaks one of a surface atom's bonds (the etchant: H₂O₂; the proton's relay: none; the surface: Si(100)-(2×1), with one H on each dimer atom; the site: 1; the atom's end groups: H; the atom's bonds to the solid: 3; the atom's replaced neighbours: 3 Ge; the kind of bond: one to the solid)", "what_changes": "the bond", "here": "to *Ge (a back bond)"}, {"series": "A molecule breaks one of a surface atom's bonds (the etchant: H₂O₂; the proton's relay: none; the surface: Si(100)-(2×1), with one H on each dimer atom; the site: 1; the atom's end groups: H; the atom's bonds to the solid: 3; the kind of bond: one to the solid)", "what_changes": "the atom's replaced neighbours, and where an atom has unlike bonds the one that breaks", "here": "3 Ge, bond to *Ge (a back bond)"}], "method": {"slab": "The slab was cut from the bulk crystal, with 7 atomic layers and an H-capped back. The lowest 2 layers and their H are held. For this record DFT relaxed all but the 32 held atoms of the slab's 80 (Ge₃Si₅₃H₂₄), in a periodic cell of 10.87 by 10.87 Å at 90° (1.18 nm²) that is 25 Å high.", "dft": "Plane-wave PAW DFT, with a cutoff of 540 eV (around which the plane waves fade out), a 2×2 mesh of k-points shifted from Γ by 0.5 and 0.5 of a step, Gaussian smearing of 0.01 eV and a dipole correction. Each gas is one molecule in a box, at the same cutoff. Structures were converged on r²SCAN+rVV10's own forces, to 0.03 eV/Å unless a doubt says otherwise, by our optimiser, in which a learned potential only chooses the next point. Each energy is then a single point with a search for lower electronic states, magnetic ones included. The values in HSE06-D3(BJ), rev-vdW-DF2, RPBE and ωB97M-V are such single points on r²SCAN+rVV10's structures, and not those methods' own minima or saddles. RPBE has no dispersion term, so can put a state that dispersion binds, as it does a large adsorbed molecule, far too high.", "search": "Paths were searched with the potential PET-MAD (PET-MAD-S 1.6, learned from r²SCAN without spin), with D3(BJ) added. From 2 choices of reacting atoms it relaxed 112 poses with the bonds half made, tried to climb from 16 of them to saddles, and drove the bonds from 26 other starts, and found 1 path. One of the lowest paths was then tried in DFT. A path, or another reaction altogether, may exist. Beside those counts, a second search from 40 new starts, with another learned potential, offered DFT no further path. Paths that begin after some other reaction were refused. That was so for 7 of the first search's tries, so another reaction may come first. Products with no other broken bond were also sought from every side of the bond. In a further try DFT led the etchant to the bond along 1 open line, which PET-MAD had helped to choose. On a line, one of the etchant's atoms was held near points 0.2 Å apart while the rest relaxed roughly, and was then let go. Saddles were sought freely from the humps of any line that ended as asked. Of 1 start, none gave the step's new bonds with no other change, and none took the etchant to another atom or bond.", "zero_point_terms": "They are harmonic, from the vibrations of 16 atoms at and around the reacting bonds, with all the others held.", "warnings": "The optimiser's points go through the program's interface for dynamics, which can warn of a trajectory's energy whenever the search jumps to an unrelated structure. A real change of electronic state at a given structure shows against its single point, and is then listed as a doubt."}, "known_errors": ["Where 17 saddles from the same search were set against experiments, mostly for small molecules on silicon and metals, r²SCAN+rVV10's energy from the gas was off by 0.38 eV on average (70% of their mean size), and too low in 16. Against seven measured activation energies of eliminations from silanes, halodisilanes and germanes in the gas, r²SCAN+rVV10 with zero-point terms was off by 0.18 eV on average (8%), and missed our mark on the changes between like reactions (0.28 eV off, or about 100% of their mean size). On those molecules ωB97M-V (7%) and CCSD(T) (5%) met our marks. The highest step of one atom's removal didn't predict the measured activation energies of eight whole etches of Si and SiO₂, and missed our mark. Three of those, all by halogens or their atoms, had a stage for which no path to a stable product was found, and the other five were off by 0.8 eV on average (about 80%).", "In a random 44 steps with a whole barrier, a harder search from another seed moved that by a mean 0.04 eV (3%), and lowered no highest saddle by over 0.05 eV, but in two it found only a barrier 0.3 or 0.5 eV (5 or 48%) higher. Of eight with a partial or stray path, it lowered one by 1.05 eV (75% of those barriers' mean). Of 11 with no barrier, it gave a saddle in one. ", "Energies are electronic ones, extrapolated to no smearing, with no zero-point, thermal or entropy terms and no spin–orbit coupling. They hold for this slab and coverage, and the slab's size wasn't varied for this case."], "doubts": ["In this step both of the molecule's halves form new bonds. A step in which one atom is taken and the rest escapes as a radical wasn't searched, and may be easier.", "This is the flat monohydride, whereas a wafer that was last cleaned in HF is rougher and richer in H."], "reacting_bonds": {"mechanism_searched": "The reacting Si atom gains OH, and the Ge atom from which it parts gains OH.", "where_the_product's_search_began": "directly", "bonds_to_form": ["Si49–O81", "Ge41–O82"], "bonds_to_break": ["O81–O82", "Si49–Ge41"]}, "outcome": "No path for this step was found, so the barrier is unknown. The search ended thus: “It reacted in another way first.” The product is the lowest that a separate search with the potential found, relaxed by DFT.", "values": [{"quantity": "barrier", "definition": "No path was found.", "eV": null}, {"quantity": "adsorption energy", "definition": "The energy of the adsorbed complex less that of the reactants apart. It's negative where the gas binds, before it reacts. Only places near the reacting sites were searched.", "eV": {"r²SCAN+rVV10": -0.3, "HSE06-D3(BJ)": -0.26, "rev-vdW-DF2": -0.26, "RPBE": 0.13, "ωB97M-V": -0.29}, "agreement": "The slab's 4 methods with dispersion agree on the sign, and span 0.04 eV, or 13% of r²SCAN+rVV10's value. RPBE, without dispersion, has the opposite sign to r²SCAN+rVV10.", "zero_point_term_to_add_eV": {"r²SCAN+rVV10": 0.03}}, {"quantity": "reaction energy", "definition": "The energy of the surface after the step less that of the reactants apart. It's negative where the step releases energy.", "eV": {"r²SCAN+rVV10": -3.74, "HSE06-D3(BJ)": -3.55, "rev-vdW-DF2": -3.47, "RPBE": -2.8, "ωB97M-V": -3.76}, "agreement": "The slab's 4 methods with dispersion agree on the sign, and span 0.29 eV, or 8% of r²SCAN+rVV10's value. RPBE, without dispersion, has the same sign as r²SCAN+rVV10.", "zero_point_term_to_add_eV": {"r²SCAN+rVV10": 0.07}}], "states": {"about": "All of these are r²SCAN+rVV10's, unless a key names another method. An atom's number is its place in the cell, and a bonded neighbour is any atom within about 1.3 times the sum of the covalent radii, which at a saddle can be a mere contact. Energies count from the surface before the step, with any arriving gas far away. Stiff vibrations are the harmonic ones above 1300 cm⁻¹, of the atoms around the reacting bonds alone. Bader's charges are left out where their basins were doubtful, and on a slab with covalent bonds between like atoms, where their signs can mislead. Löwdin's are on another scale, and are too positive by the electrons that their orbitals miss, as their mean shows. A slab's gap and edges are those of the whole thin slab at its k-points, surface states and underside included, so they aren't the material's own. Those points omit Γ, so they can overstate even the slab's gap, and serve only to compare states. Where a molecule has no bound empty level, its LUMO is a state of its box. The dipole is the whole cell's, and is positive where its positive end is on top.", "in_order": [{"state": "the surface before the step", "is": "a minimum", "lengths_Å": {"Si49–Ge41": 2.38}, "stiff_vibrations_per_cm": [2065, 2161, 2164], "bonded_neighbours_Å": {"Ge41": "Si49 2.38, Si50 2.39, Si37 2.39, Si34 2.41", "Si49": "H73 1.49, Ge48 2.38, Ge41 2.38, Ge52 2.44"}, "loewdin_charges_e": {"Ge41": -0.1, "Si49": 0.23, "mean of all atoms": 0.04}, "gap_eV": {"r²SCAN+rVV10": 1.69, "HSE06-D3(BJ)": 2.12}, "band_edges_from_the_vacuum_eV": {"r²SCAN+rVV10": {"highest_filled": -5.19, "lowest_empty": -3.5}, "HSE06-D3(BJ)": {"highest_filled": -5.43, "lowest_empty": -3.31}}, "dipole_e_Å": 0.04}, {"state": "the arriving gas", "is": "a molecule of H₂O₂", "lengths_Å": {"O81–O82": 1.45}, "stiff_vibrations_per_cm": [1335, 1441, 3755, 3759], "bonded_neighbours_Å": {"O81": "H83 0.97, O82 1.45", "O82": "H84 0.97, O81 1.45"}, "loewdin_charges_e": {"O81": -0.36, "O82": -0.36, "mean of all atoms": 0.04}, "homo_lumo_gap_eV": {"r²SCAN+rVV10": 5.96, "HSE06-D3(BJ)": 7.36}}, {"state": "the adsorbed complex", "is": "a minimum off the path, the lowest that was found with the gas whole, which may lie at another site", "energy_eV": -0.3, "lengths_Å": {"O81–O82": 1.45, "H84–H74": 1.82, "H83–H75": 1.94}, "stiff_vibrations_per_cm": [1357, 1423, 2064, 2113, 2191, 3638, 3671], "bonded_neighbours_Å": {"H74": "Si50 1.50", "H75": "Si51 1.50", "O81": "H83 0.97, O82 1.45", "O82": "H84 0.97, O81 1.45", "H83": "O81 0.97", "H84": "O82 0.97"}, "loewdin_charges_e": {"H74": -0.09, "H75": -0.07, "O81": -0.35, "O82": -0.34, "H83": 0.42, "H84": 0.42, "mean of all atoms": 0.04}, "gap_eV": {"r²SCAN+rVV10": 1.69, "HSE06-D3(BJ)": 2.11}, "dipole_e_Å": -0.04}, {"state": "the surface after the step", "is": "a minimum", "energy_eV": -3.74, "lengths_Å": {"Si49–O81": 1.68, "Ge41–O82": 1.91, "O81–O82": 2.33, "Si49–Ge41": 3.55}, "stiff_vibrations_per_cm": [1846, 2036, 2145, 3710, 3864], "bonded_neighbours_Å": {"Ge41": "O82 1.91, Si50 2.38, Si37 2.38, Si34 2.40", "Si49": "H73 1.54, O81 1.68, O82 1.91, Ge52 2.43, Ge48 2.44", "O81": "H83 0.96, Si49 1.68", "O82": "H84 0.97, Si49 1.91, Ge41 1.91"}, "loewdin_charges_e": {"Ge41": 0.33, "Si49": 0.91, "O81": -0.77, "O82": -0.66, "mean of all atoms": 0.04}, "gap_eV": {"r²SCAN+rVV10": 1.83, "HSE06-D3(BJ)": 2.26}, "band_edges_from_the_vacuum_eV": {"r²SCAN+rVV10": {"highest_filled": -5.1, "lowest_empty": -3.27}, "HSE06-D3(BJ)": {"highest_filled": -5.36, "lowest_empty": -3.1}}, "dipole_e_Å": 0.12, "other_bonds_since_the_reactants": "Si49–O82 formed"}]}, "structures": {"about": "Positions in Å of the reacting groups and the atoms that hold them, with the vacuum along +z. The minima and saddles are r²SCAN+rVV10's. The slab is periodic in its plane, so two bonded atoms may be printed a cell apart.", "the surface before the step": "Si34 2.70 8.17 12.47; Si37 5.45 5.42 12.24; Ge41 4.15 6.74 13.76; Ge48 1.42 4.00 13.76; Si49 3.22 4.93 15.01; Si50 5.98 7.66 14.98; Ge52 4.95 3.20 14.99; H73 2.85 5.30 16.41", "the surface after the step": "Si34 2.68 8.22 12.41; Si37 5.44 5.35 12.26; Ge41 4.28 6.92 13.63; Ge48 1.43 4.00 13.85; Si49 3.01 4.32 15.69; Si50 6.08 7.73 14.94; Ge52 5.04 3.14 15.08; H73 2.54 2.98 16.27; O81 2.84 5.14 17.15; O82 3.35 6.10 15.08; H83 2.57 4.56 17.86; H84 3.41 6.65 15.87"}, "run_times": ["r²SCAN+rVV10 relaxation, with the learned potential PET-MAD choosing the steps, 14 runs (80 to 84 atoms): 37 to 142 s each on 16 vCPUs (AMD EPYC, Intel Xeon).", "r²SCAN+rVV10 single point, with a search for lower electronic states, 17 runs (80 to 84 atoms): 44 to 234 s each on 16 vCPUs (AMD EPYC, Intel Xeon).", "search for the step's paths with the learned potential PET-MAD and D3(BJ), 2 runs (84 atoms): 1,903 to 4,786 s each on 16 vCPUs (AMD EPYC, Intel Xeon).", "starts for a second search with the learned potential PET-MAD and D3(BJ), 2 runs (84 atoms): 228 to 285 s each on 8 vCPUs (AMD EPYC).", "searches for saddles and their ends with a learned potential, and not DFT, 2 runs (84 atoms): 148 to 161 s each on one shared H100.", "r²SCAN+rVV10 relaxation of a molecule in the DFT code, with the learned potential PET-MAD choosing the steps (4 atoms): 34 s on 8 vCPUs (Intel Xeon).", "r²SCAN+rVV10 single point of a molecule in the DFT code, with a search for lower electronic states (4 atoms): 22 s on 8 vCPUs (AMD EPYC).", "r²SCAN+rVV10 search for saddles and their ends in the DFT code, with the learned potential PET-MAD choosing the steps, 2 runs (84 atoms): 2,140 to 3,254 s each on 16 vCPUs (Intel Xeon).", "search for the lowest product with the learned potential PET-MAD and D3(BJ) (84 atoms): 294 s on 16 vCPUs (AMD EPYC).", "rev-vdW-DF2 single point of a molecule in the DFT code, with a search for lower electronic states (4 atoms): 14 s on 8 vCPUs (AMD EPYC).", "RPBE single point of a molecule in the DFT code, with a search for lower electronic states (4 atoms): 11 s on 8 vCPUs (AMD EPYC).", "HSE06-D3(BJ) single point of a molecule in the DFT code, with a search for lower electronic states (4 atoms): 21 s on 8 vCPUs (AMD EPYC).", "ωB97M-V single point of a molecule in the DFT code, with a search for lower electronic states (4 atoms): 61 s on 8 vCPUs (AMD EPYC).", "rev-vdW-DF2 single point, with a search for lower electronic states, 3 runs (80 to 84 atoms): 36 to 84 s each on 16 vCPUs (AMD EPYC, Intel Xeon).", "RPBE single point, with a search for lower electronic states, 3 runs (80 to 84 atoms): 45 to 116 s each on 16 vCPUs (Intel Xeon).", "HSE06-D3(BJ) single point, with a search for lower electronic states (80 atoms): 14 s on one H200.", "ωB97M-V single point, with a search for lower electronic states (80 atoms): 31 s on one H200.", "HSE06-D3(BJ) single point, with a search for lower electronic states, 2 runs (84 atoms): 342 to 447 s each on 16 vCPUs (AMD EPYC).", "ωB97M-V single point, with a search for lower electronic states, 2 runs (84 atoms): 1,053 to 1,464 s each on 16 vCPUs (AMD EPYC).", "r²SCAN+rVV10 force constants by finite differences in the DFT code, 7 runs (80 to 84 atoms): 733 to 1,331 s each on 16 vCPUs (AMD EPYC 9755, Intel Xeon 6975P-C).", "r²SCAN+rVV10 force constants by finite differences in the DFT code (4 atoms): 80 s on 8 vCPUs (AMD EPYC).", "rev-vdW-DF2 single points on 3 structures in the DFT code, with a search for lower electronic states (84 atoms): 129 s on 16 vCPUs (AMD EPYC).", "RPBE single points on 3 structures in the DFT code, with a search for lower electronic states (84 atoms): 88 s on 16 vCPUs (AMD EPYC).", "HSE06-D3(BJ) single points on 3 structures in the DFT code, with a search for lower electronic states (84 atoms): 1,318 s on 16 vCPUs (Intel Xeon).", "search for open lines to the bond with the learned potential PET-MAD and D3(BJ) (84 atoms): 392 s on 16 vCPUs (Intel Xeon).", "r²SCAN+rVV10 search for a direct attack in the DFT code, with the learned potential PET-MAD choosing the steps (84 atoms): 555 s on 16 vCPUs (Intel Xeon).", "search for an intact product with the learned potential PET-MAD and D3(BJ) (84 atoms): 472 s on 16 vCPUs (AMD EPYC)."]}